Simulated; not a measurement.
{"material": "amorphous As₃₁Ge₂₄Se₃₇Te₈", "family": "infrared chalcogenide glasses", "design": {"base": "Se", "second": "As", "second_percent": 31, "third": "Ge", "third_percent": 24, "fourth": "Te", "fourth_percent": 8}, "nominal_atomic_percent": {"As": 31.0, "Ge": 24.0, "Se": 37.0, "Te": 8.0}, "method": "A learned potential (a NEP) cooled 6 melts of about 100 atoms (starting temperature 1200 K) at 0.7 K/ps, under 0.3 GPa, and another, PET-MAD, annealed them. r²SCAN+rVV10 then relaxed each glass's atoms and volume at 0 K. The melts were cooled under a load, which was chosen to bring six trial glasses near their measured densities. So fast a quench leaves more disorder than a real glass has, and the composition may really crystallise or unmix. VASP then calculated the cells in r²SCAN+rVV10 at one k-point, without spin. A cell counts as relaxed if no force is over 0.15 eV/Å. A learned potential proposes how the ions follow a strain or a field, and directions in which it slides are pinned. That can leave one cell's modulus a fifth too high. The moduli are Voigt's averages, an upper bound. Neighbours are counted within 0.4 Å of the sum of their covalent radii but not across four-membered rings, and their means are over the atoms. The mean bond length averages each kind of bond's median. The formation energy is from the elements' crystals and molecules, whose runs had their own cutoff and k-meshes, with no correction. The electrons' responses are plain r²SCAN's. The spectrum is of independent electrons on a finer mesh, with the empty bands raised by HSE06's shift. Tauc's line is fitted where α is 100,000 to 400,000 per cm. The index is at 1550 nm, from that spectrum alone. The index leaves out the defects' absorption, below the Tauc gap or under 0.25 eV in r²SCAN. A nearly gapless cell's index can be a fifth from the others'.", "check_against_measurements": {"summary": "Against measurements on chalcogenide films and glasses, this method's mean error, and its root-mean-square error in a change, were: density 3% low and 4% (32 cases, and 1 with no value); Young's modulus 14% low and 20% (32 cases); index 7% high and 11% (18 cases); dielectric constant κ 4% high and 24% (8 cases, and 2 with no value); Tauc gap 22% low and 29% (27 cases). Over amorphous materials of all sorts, they were 1% high and 2% for 50 bond lengths, and 1% high and 13% for 53 coordination numbers. Between like materials the Tauc gap did no better than predicting no change. There were too few cases to judge dielectric constant κ. No formation energy or thermal conductivity was compared.", "properties": {"density": {"bar": "met", "least_change_taken_as_resolved": "10%"}, "Young's modulus": {"bar": "missed, with an error in a change of 20%, against a bar of 13% and 44% for predicting no change", "least_change_taken_as_resolved": "22%"}, "refractive index": {"bar": "missed, with an error in a change of 11%, against a bar of 3.5% and 22% for predicting no change", "least_change_taken_as_resolved": "13%"}, "mean bond length": {"bar": "missed, with an error in a change of 2.7% among films, against a bar of 2% and 22% for predicting no change", "least_change_taken_as_resolved": "4%"}, "mean coordination number": {"bar": "missed, with an error in a change of 13% (15% among films), against a bar of 10% and 69% for predicting no change", "least_change_taken_as_resolved": "17%"}}, "failed": {"Tauc gap, between like materials": "an error in a change of 29%, against a bar of 9% and 24% for predicting no change"}}, "remarks": ["Tauc's line is fitted to the cells' mean r²SCAN spectrum of independent electrons, raised by that much, where α is 100,000 to 400,000 cm⁻¹."], "density_g_per_cm3": {"mean": 4.657, "standard_error": 0.038, "cells": 6}, "youngs_modulus_gpa": {"mean": 22.045, "standard_error": 0.942, "cells": 6}, "refractive_index": {"mean": 3.299, "standard_error": 0.035, "cells": 4}, "static_dielectric_constant": {"mean": 13.866, "standard_error": 0.709, "cells": 3}, "tauc_gap_ev": {"mean": 0.985, "standard_error": 0.065, "cells": 4}, "mean_coordination": {"mean": 2.787, "standard_error": 0.005, "cells": 6}, "mean_bond_length_angstrom": {"mean": 2.462, "standard_error": 0.002, "cells": 6}, "formation_energy_ev_per_atom": {"mean": -0.054, "standard_error": 0.002, "cells": 6}, "reuss_lower_bound_on_youngs_modulus_gpa": 19.808, "neighbours": {"As": {"As": {"number": 1.473, "median_distance_angstrom": 2.5}, "Ge": {"number": 0.694, "median_distance_angstrom": 2.492}, "Se": {"number": 0.634, "median_distance_angstrom": 2.423}, "Te": {"number": 0.247, "median_distance_angstrom": 2.625}}, "Ge": {"As": {"number": 0.896, "median_distance_angstrom": 2.492}, "Ge": {"number": 0.236, "median_distance_angstrom": 2.513}, "Se": {"number": 2.319, "median_distance_angstrom": 2.394}, "Te": {"number": 0.368, "median_distance_angstrom": 2.632}}, "Se": {"As": {"number": 0.532, "median_distance_angstrom": 2.423}, "Ge": {"number": 1.505, "median_distance_angstrom": 2.394}}, "Te": {"As": {"number": 0.958, "median_distance_angstrom": 2.625}, "Ge": {"number": 1.104, "median_distance_angstrom": 2.632}, "Te": {"number": 0.083, "median_distance_angstrom": 2.819}}}, "spectrum": {"note": "Near and below the gap it includes the defect states that so fast a quench leaves.", "photon_energy_ev": [0.5, 1.0, 1.5, 2.0, 2.5, 3.0, 3.5, 4.0], "epsilon_2": [0.001, 0.925, 2.839, 5.362, 7.43, 9.113, 10.151, 10.883]}, "notes_on_the_results": {"remarks": ["Cell 1 gave no response to a field. The electrons didn't reach self-consistency.", "HSE06's highest filled and lowest empty levels at Γ, which may be a defect's, lie 0.86, 1.03, 0.93, 1.29 eV apart in the cells. It puts the six levels on each side of the gap 0.41 eV further apart, on average, than r²SCAN does.", "The cells' own indices are 3.394, 3.298, 3.232, 3.268, and those cells' mean density is 4.709 g/cm³."]}, "run_times": ["melt and quench on a learned NEP in LAMMPS, and an anneal on PET-MAD-S 1.6, 6 runs (97 to 103 atoms): 934 to 1,550 s each on 4 vCPUs (AMD EPYC).", "r²SCAN+rVV10 relaxation in VASP, 6 runs (97 to 103 atoms): 401 to 1,738 s each on 16 vCPUs (AMD EPYC, Intel Xeon).", "r²SCAN response to a field in VASP, with no result: 6,370 s on 16 vCPUs (AMD EPYC).", "r²SCAN+rVV10 elastic constants in VASP, 6 runs (97 to 103 atoms): 598 to 1,075 s each on 16 vCPUs (AMD EPYC, Intel Xeon).", "HSE06 levels in VASP, 4 runs (97 to 103 atoms): 198 to 289 s each on 16 vCPUs (AMD EPYC, Intel Xeon).", "r²SCAN optical spectrum in VASP, 4 runs (97 to 103 atoms): 414 to 701 s each on 16 vCPUs (AMD EPYC, Intel Xeon).", "r²SCAN response to a field in VASP, 3 runs (97 to 103 atoms): 1,223 to 2,360 s each on 16 vCPUs (AMD EPYC, Intel Xeon).", "r²SCAN+rVV10 force constants in VASP, 3 runs (97 to 103 atoms): 558 to 725 s each on 16 vCPUs (AMD EPYC)."]}